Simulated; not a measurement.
{"property": "binding energies and charge levels of a defect pair", "host": "θ-Al₂O₃", "formula": "Al2O3", "space_group": "C2/m", "defect": "Ga on a site of Al next to Ga on a site of Al", "symbol": "Ga_Al–Ga_Al", "method": "The defects' values and the gaps are calculated by DFT, and not measured. The main ones are the hybrid HSE06's, with PBE0's and r²SCAN's beside them where those were obtained. The program is the DFT code, a plane-wave PAW code, at 420 eV, with one mean-value k-point in each supercell. In every functional the cell is held at r²SCAN's lattice, and the host's sites and the distances between them are r²SCAN's. At each charge r²SCAN relaxed many starts in the small cell (sites, bonds made or broken, spins and random moves), and the best of those in the main cell. HSE06 then relaxed the best few at the charges that might be stable, with further starts where a carrier might settle on one atom. PBE0, whose gap is wider, relaxed HSE06's lowest states again. Charged cells have Kumagai and Oba's correction (Phys. Rev. B 89, 195205), by our own code, with the static permittivity. Band edges are the perfect crystal's in the same functional, a hybrid's from a coarse mesh plus r²SCAN's change to a fine one, and they aren't shifted to the measured gap. As a check of the size, r²SCAN's lowest structures were relaxed again in the large cell. There is no spin–orbit coupling, dispersion term or vibrational energy. Each run's spin is collinear and fixed. Open shells with no net spin were tried only on dangling bonds in a covalent crystal, or where some moments had turned over by themselves. Holes on separate anions were mostly tried only with parallel spins, so their net spin is undecided.", "known_error": "Against 60 measured levels of pairs, most of them in Si and none a deep one in an oxide, this method's HSE06 missed by 0.09 eV on average and by at most 0.42, so close levels or spins may be in the wrong order, and 14 of the 60 came out metastable or at or beyond a band's edge. Against 18 measured binding energies HSE06 missed by 0.21 eV on average and by at most 0.74, nearly always binding too strongly. Other functionals' values weren't checked against measurements. Levels in wide-gap oxides and nitrides are probably less sure, since they move with the share of exact exchange. The large cell moved about 95% of r²SCAN's levels and bindings by 0.09 eV or less, though it tends to move a layered host's further. Searching 61 defects again, with three times the random moves, found a lower state in HSE06 for 5 of them, by 0.2 to 0.5 eV, and at 7 of 183 stable charges.", "definitions": "The two parts are nearest neighbours of their kinds of site, and an interstitial lies beside its partner or on an atom beside it. A binding energy is the separate parts' energy less the pair's, so it's positive where they attract. At a fixed charge the parts share it in the cheapest way that their counted states allow, which may leave a hole (h⁺) or an electron (e⁻) to the crystal. At a given Fermi level each has its own stable charge, and electrons come and go at that level. A neutral defect is the lowest of its neutral state and its charged ones with their carriers given to the crystal, at the band's edge or self-trapped. Each charge has the lowest sites, shape and spin that were found for it, so a level may join states on unlike sites. Levels are thermodynamic. Stable charges, structures and unlabelled values are HSE06's. A level at or just beyond an edge is of a localised state, and may lie inside the real gap, above all where HSE06's is too narrow. Another functional's values are for the same charges, from its own valence band, and may lie outside its own gap. They're left out where no such state was obtained in it, or its lowest isn't counted. A state isn't counted if a carrier has over 30% of its weight spread on the far half of the atoms, so shallow, hydrogen-like levels are missing, and such a donor or acceptor shows as charged across the gap. Nor is one in which the host breaks down at an extreme charge, by joining its anions with more holes than the parts bring or by further atoms leaving their sites, though most that have a milder charge's shape do count, as do most pairs with v_O at +2. Such states weren't searched in full. A state's energy is its cell's less the perfect cell's, with its electrons exchanged at the valence band's top and no reservoir for its atoms. Its nearest atoms are in Å from its middle. An atom's moment is the spin in its share of the cell, which can be a neighbour's dangling bond's. A small v is a vacancy.", "notes_with_values_in_HSE06_unless_they_name_another_method": ["Some of these results are doubtful; see the notes after them."], "band_gap_eV": {"HSE06": 6.57, "PBE0": 7.32, "r2SCAN": 5.55}, "binding_energies": {"at_fixed_charge": [{"reaction": "Ga_Al(0) + Ga_Al(0) → Ga_Al–Ga_Al(0)", "binding_eV": {"HSE06": 0.0, "PBE0": 0.0, "r2SCAN": 0.0, "r2SCAN_in_the_large_cell": 0.0}}, {"reaction": "Ga_Al(0) + Ga_Al(0) + 2 e⁻ → Ga_Al–Ga_Al(-2)", "doubt": "Undecided, since in HSE06 it would move by +0.6 eV with the rearranged states that aren't counted.", "binding_eV": {"HSE06": 0.1}}], "by_fermi_level_in_HSE06": [{"fermi_level": "the valence band's top", "reaction": "Ga_Al(0) + Ga_Al(0) → Ga_Al–Ga_Al(0)", "binding_eV": {"HSE06": 0.0}}, {"fermi_level": "mid-gap", "reaction": "Ga_Al(0) + Ga_Al(0) → Ga_Al–Ga_Al(0)", "binding_eV": {"HSE06": 0.0}}, {"fermi_level": "the conduction band's bottom", "reaction": "Ga_Al(0) + Ga_Al(0) + 2 e⁻ → Ga_Al–Ga_Al(-2)", "doubt": "Undecided, since in HSE06 it would move by +0.6 eV with the rearranged states that aren't counted.", "binding_eV": {"HSE06": 0.1}}], "between_neutral_defects_in_HSE06": {"binding_eV": {"HSE06": 0.0}, "with_their_carriers_in_the_crystal": []}, "further_apart_in_r2SCAN": {"charge": 0, "about": "Some pairings beyond nearest neighbours, on the nearest pair's kinds of site, each relaxed once at its spin, with no search. A negative energy means that it's bound more strongly.", "pairings": [{"sites_apart_Å": 4.17, "energy_above_the_nearest_pair_eV": {"r2SCAN": -0.01}}]}}, "stable_charges_in_HSE06": [0, -2], "charge_transition_levels": [{"transition": "(0/-2)", "above_valence_band_eV": {"HSE06": 6.52, "PBE0": 6.92, "r2SCAN": 5.65, "r2SCAN_in_the_large_cell": 5.62}, "below_conduction_band_in_HSE06_eV": 0.05}], "levels_of_metastable_charges_between": [{"transition": "(-1/-2)", "above_valence_band_eV": {"HSE06": 6.46, "r2SCAN": 5.64}, "below_conduction_band_in_HSE06_eV": 0.11}], "parts_alone": {"Ga_Al": {"stable_charges_in_HSE06": [0], "charge_transition_levels": [], "levels_at_or_just_beyond_an_edge_in_HSE06": [{"transition": "(0/-1)", "above_valence_band_eV": {"HSE06": 6.81, "PBE0": 7.21, "r2SCAN": 5.92, "r2SCAN_in_the_large_cell": 5.9}, "below_conduction_band_in_HSE06_eV": -0.24, "below_conduction_band_in_PBE0_eV": 0.11}]}}, "states": [{"method": "HSE06", "charge": 1, "stable_for_fermi_levels_eV": null, "net_spin_μB": 1, "structure": "One Ga lies on a 4-fold site of Al, with 4 O at 1.80 to 1.90 Å. One Ga lies on a 4-fold site of Al, with 4 O at 1.80 to 1.90 Å. Those two atoms are 3.53 Å apart. Its largest moments, in μB, are 0.46 on O and 0.45 on O.", "energy_eV": {"HSE06": -6485.384}, "of_which_Kumagai_Oba_correction_eV": 0.274}, {"method": "HSE06", "charge": 0, "stable_for_fermi_levels_eV": [0.01, 6.52], "net_spin_μB": 0, "structure": "One Ga lies on a 4-fold site of Al, with 4 O at 1.82 to 1.86 Å. One Ga lies on a 4-fold site of Al, with 4 O at 1.82 to 1.86 Å. Those two atoms are 3.49 Å apart.", "energy_eV": {"HSE06": -6485.379}, "of_which_Kumagai_Oba_correction_eV": 0, "nearest_atoms": ["Ga -0.67 0.00 -1.61", "Ga 0.67 0.00 1.61", "O -1.10 0.00 -3.38", "O 1.10 0.00 3.38", "O -0.31 -1.51 1.31", "O 0.31 -1.51 -1.31", "O 0.31 1.51 -1.31", "O -0.31 1.51 1.31", "O -2.00 0.00 -0.32", "O 2.00 0.00 0.32"], "next_state_found": {"method": "HSE06", "higher_by_eV": {"HSE06": 0.18}, "net_spin_μB": 0, "structure": "One Ga lies on a 4-fold site of Al, with 4 O at 1.82 to 1.86 Å. One Ga lies on a 6-fold site of Al, with 6 O at 1.91 to 2.07 Å. Those two atoms are 3.21 Å apart."}}, {"method": "HSE06", "charge": -1, "stable_for_fermi_levels_eV": null, "net_spin_μB": 1, "structure": "One Ga lies on a 4-fold site of Al, with 4 O at 1.86 to 1.92 Å. One Ga lies on a 4-fold site of Al, with 4 O at 1.86 to 1.92 Å. Those two atoms are 2.59 Å apart. Its largest moments, in μB, are 0.23 on Ga, 0.23 on Ga and 0.13 on O.", "energy_eV": {"HSE06": -6478.8}, "of_which_Kumagai_Oba_correction_eV": 0.116}, {"method": "HSE06", "charge": -2, "stable_for_fermi_levels_eV": [6.52, 6.57], "net_spin_μB": 0, "structure": "One Ga lies 0.32 Å from a 4-fold site of Al, with 4 O at 1.92 to 2.00 Å and 1 Ga at 2.32 Å. One Ga lies 0.32 Å from a 4-fold site of Al, with 4 O at 1.92 to 2.00 Å and 1 Ga at 2.32 Å. Those two atoms are 2.32 Å apart.", "energy_eV": {"HSE06": -6472.34}, "of_which_Kumagai_Oba_correction_eV": 0.629, "nearest_atoms": ["Ga 0.00 -1.16 0.00", "Ga 0.00 1.16 0.00", "O -0.34 -1.53 -1.85", "O -0.34 1.53 -1.86", "O 1.43 0.00 0.65", "O -1.30 -1.51 1.46", "O -1.30 1.51 1.46", "O 1.04 2.83 0.31", "O 1.05 -2.83 0.32"], "next_state_found": {"method": "HSE06", "higher_by_eV": {"HSE06": 0.06}, "net_spin_μB": 0, "structure": "One Ga lies 0.35 Å from a 4-fold site of Al, with 4 O at 1.92 to 1.94 Å and 1 Ga at 2.49 Å. One Ga lies 0.44 Å from a 6-fold site of Al, with 5 O at 1.98 to 2.36 Å and 1 Ga at 2.49 Å. Those two atoms are 2.49 Å apart. Of the host's other atoms, these have drawn together: O–Al from 3.28 to 1.99 Å."}}, {"method": "HSE06", "charge": -3, "stable_for_fermi_levels_eV": null, "net_spin_μB": 1, "structure": "One Ga lies between the sites, with 3 O at 1.91 to 1.93 Å and 1 Ga at 2.27 Å. One Ga lies on a 4-fold site of Al, with 4 O at 1.86 to 2.36 Å and 1 Ga at 2.27 Å. A 6-fold site of Al is empty, 1.23 Å from the Ga and 3.30 Å from the Ga. Those two atoms are 2.27 Å apart. Of the host's other atoms, these have drawn together: O–Al from 3.14 to 2.18 Å. Its largest moments, in μB, are 0.17 on Ga and 0.10 on Ga.", "energy_eV": {"HSE06": -6464.925}, "of_which_Kumagai_Oba_correction_eV": 1.452}, {"method": "HSE06", "charge": -4, "stable_for_fermi_levels_eV": null, "net_spin_μB": 0, "structure": "One Ga lies between the sites, with 3 O at 2.03 to 2.61 Å, 1 Ga at 2.27 Å and 2 Al at 2.38 Å. One Ga lies on a 4-fold site of Al, with 4 O at 1.88 to 2.02 Å and 1 Ga at 2.27 Å. A 6-fold site of Al is empty, 1.43 Å from the Ga and 3.06 Å from the Ga. Those two atoms are 2.27 Å apart. Of the host's other atoms, these have drawn together: O–Al from 3.28 to 2.04 Å.", "energy_eV": {"HSE06": -6458.063}, "of_which_Kumagai_Oba_correction_eV": 2.671}], "search": {"charges_tried": [-4, -3, -2, -1, 0, 1], "r2SCAN_relaxations_in_the_small_cell": 328, "r2SCAN_relaxations_in_the_main_cell": 39, "HSE06_relaxations": 22}, "host_crystal": {"lattice": "relaxed in r²SCAN", "primitive_cell_Å": ["0.0000 2.9092 0.0000", "-1.3529 0.0000 5.4543", "5.9033 -1.4546 -0.0127"], "atoms_Å": ["Al 0.6674 0.0000 1.6106", "Al 3.8830 1.4546 3.8310", "Al 3.7904 0.0000 0.9883", "Al 0.7599 1.4546 4.4533", "O 1.0732 0.0000 3.3170", "O 3.4771 1.4546 2.1246", "O 1.9574 0.0000 0.3608", "O 2.5929 1.4546 5.0808", "O 4.8216 0.0000 4.1177", "O -0.2713 1.4546 1.3239"], "static_permittivity_in_r2SCAN_xx_yy_zz": [8.1, 8.5, 8.4], "supercells": {"small": {"atoms": 100, "nearest_image_Å": 10.2}, "main": {"atoms": 190, "nearest_image_Å": 12.9, "matrix": [[4, -1, 0], [1, -1, -2], [3, 2, 1]], "k_point": [0.188, 0.353, 0.25]}, "large": {"atoms": 380, "nearest_image_Å": 16.2}}}, "notes_on_the_results": {"notes_with_values_in_HSE06_unless_they_name_another_method": ["Ga_Al–Ga_Al(-2) has more electrons than such parts usually hold, near the conduction band, so some may be the host's own.", "Ga_Al–Ga_Al(-4) has a state in which atoms of the host have left their sites, which isn't counted, whether the host or a guest holds the further electrons. It would lie under the more positive charges for a Fermi level above 6.50 eV.", "Ga_Al–Ga_Al(-2) has a state in which atoms of the host have left their sites, which isn't counted, whether the host or a guest holds the further electrons. It would lie under the more positive charges for a Fermi level above 6.24 eV. The state that is given lies 0.56 eV above it."]}, "run_times": ["search of many r²SCAN relaxations, four at a time, in the small cell, 7 runs (100 atoms): 706 to 1,340 s each on 16 vCPUs (AMD EPYC).", "r²SCAN relaxation, in the main cell, 41 runs: 33 to 268 s each on 8 vCPUs (AMD EPYC).", "HSE06 band edges, in the primitive cell (10 atoms): 11 s on 32 vCPUs (AMD EPYC).", "r²SCAN band edges, in the primitive cell, 2 runs (10 atoms): 6 to 38 s each on 32 vCPUs (AMD EPYC).", "HSE06 relaxation, in the main cell, 23 runs: 5 to 15 s each on one H100.", "r²SCAN relaxation, in the large cell, 3 runs: 4 to 5 s each on one H100.", "PBE0 relaxation, in the main cell, 4 runs: 5 to 10 s each on one H100.", "PBE0 band edges, in the primitive cell (10 atoms): 12 s on 32 vCPUs (AMD EPYC)."]}